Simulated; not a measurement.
{"formula": "LaCrGeO5", "space_group": "Pbam", "property": "altermagnetism and spin splitting", "method": {"name": "r²SCAN+U (U = 1 eV on Cr)", "program": "dft", "known_error": "Its classing of a given order agreed with a second analysis for all 137 antiferromagnets in our tests, so it is as sure as the calculated order and structure."}, "notes": ["In the calculated order, spins are opposed in all of the Cr–Cr pairs at 2.79 Å and in none at 3.01 Å. The real crystal's pattern can be another.", "The remaining notes are on the crystal's structure and ground state.", "In our tests on oxides, the gap in r²SCAN with a U missed measured ones by 0.5 eV on average, and was about as often too wide as too narrow.", "r²SCAN+U can choose the wrong magnetic order, or give one to a crystal that really has none."], "caution": "The crystal's structure or ground state is in some doubt; see the notes after the results.", "structure": {"cell": {"a": 7.658, "b": 8.616, "c": 5.8}, "sites": [["La", "4g", 0.1476, 0.3249, 0], ["Cr", "4e", 0, 0, 0.2591], ["Ge", "4h", 0.1132, 0.6412, 0.5], ["O", "4f", 0, 0.5, 0.2949], ["O", "4g", 0.1573, 0.0499, 0], ["O", "4h", 0.168, 0.0729, 0.5], ["O", "8i", 0.0987, 0.7826, 0.2635]], "relaxed_in": "r²SCAN+U (U = 1 eV on Cr)", "starting_structure": "a guess, made by putting other elements into another crystal's structure, and relaxing or resizing it with learned potentials"}, "values": {"is_altermagnet": false, "largest_spin_moment_within_a_sphere_μB": 2.4, "best_other_order_less_best_altermagnet_meV_per_magnetic_atom": -42}, "ground_state": {"method": "r²SCAN+U", "program": "dft", "energy_above_hull_meV_per_atom": 0, "magnetic_order": "antiferromagnetic"}, "notes_on_the_results": {"notes": ["It isn't an altermagnet, since a translation takes one spin's atoms to the other's, which makes the two spins' bands the same at every k-point. Of the orders that were searched, the best altermagnet lies 42 meV per Cr higher. That compares the best order of each sort on the structure and k-points of the search's rougher runs, and so leaves out what each gains by relaxing.", "The remaining notes are on the crystal's structure and ground state.", "In rougher runs, whose k-points may differ, another magnetic order lies only 2.0 meV per Cr above the one that is given, and has a gap in r²SCAN+U that is about 0.4 eV wider."]}}